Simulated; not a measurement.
{"title": "On SnF₄(001), one Sn atom takes 2 CH₃CN", "sort": "ligand addition", "process": "A model of a step in thermal atomic layer etching. Materials and reagents are varied systematically, so this pair needn't be a known or workable etch.", "surface": "SnF₄(001). The reacting atom is one of the top Sn atoms, chosen for its low coordination. It starts with 6 F as neighbours, of which 2 F are terminal.", "notation": "Each energy is that of its equation's right side less the left, so it's negative where energy is released. What isn't in square brackets is a gas.", "series": [{"series": "On fluorides and fluorinated surfaces, a metal atom takes 2 CH₃CN", "what_changes": "the surface", "here": "SnF₄(001)"}, {"series": "On SnF₄(001), one Sn atom takes 2 of a neutral base", "what_changes": "the ligand", "here": "CH₃CN"}, {"series": "On SnF₄(001), one Sn atom takes one CH₃CN after another", "what_changes": "their number", "here": 2}], "method": {"slab": "The slab was cut from the crystal, at r²SCAN+rVV10's lattice, as a stoichiometric and nonpolar one whose ending the learned potential PET-MAD chose. Both its sides were relaxed in r²SCAN+rVV10 before its lowest atoms were held. For this record DFT relaxed all but the 40 held atoms of the slab's 150 (Sn₃₀F₁₂₀), in a periodic cell of 12.84 by 12.84 Å at 90° (1.65 nm²) that is 30 Å high.", "dft": "Plane-wave PAW DFT in our DFT code, with a cutoff of 570 eV (around which the plane waves fade out), the Γ point alone, Gaussian smearing of 0.02 eV and a dipole correction. Each gas is one molecule in a box, at the same cutoff. Structures were converged on r²SCAN+rVV10's own forces, to 0.03 eV/Å unless a doubt says otherwise, by our optimiser, in which a learned potential only chooses the next point. Each energy is then a single point with a search for lower electronic states, magnetic ones included. The values in HSE06-D3(BJ), rev-vdW-DF2, RPBE and ωB97M-V are such single points on r²SCAN+rVV10's structures, and not those methods' own minima or saddles. RPBE has no dispersion term, so can put a state that dispersion binds, as it does a large adsorbed molecule, far too high.", "search": "Each changed surface was searched with the potential PET-MAD-S 1.6, learned from r²SCAN without spin, with D3(BJ) added, in 144 to 480 relaxations from random starts, short hot dynamics, ligands placed anew and hops of anions. Only forms in which every ligand is whole and bonded to the reacting atom, and no other metal atom has moved by over 1.6 Å, were counted. Those counts include a deeper search, from new starts and with more moves of anions, for the surface with 2 CH₃CN on its Sn atom and the surface without its Sn atom and 4 F. The vacancy was also searched without the limit on moves, which gained 0.1 eV at most. Molecules' shapes and spins were searched with the learned potential OrbMol-v2. DFT relaxed the lowest one or few of each, and its own lowest is given. A lower form may exist.", "crystal": "The bulk crystal is SnF₄ in the space group I4/mmm, relaxed in r²SCAN+rVV10, with a 6×6×7 mesh of k-points."}, "known_errors": ["This sort of step hasn't been checked against measurements on surfaces.", "A search with twice the effort and another seed led DFT to a form of one of the changed surfaces over 0.1 eV lower in 11 of 46 repeated cases (by up to 1.33 eV). Those repeats were made without any deeper search. On halides, slabs with 1.5 to 2.1 times the atoms changed 12 cases' energies by 0.076 eV on average (2.1% of their mean size), and by at most 0.22. VASP, on the same structures and where it found the same total moments, changed 26 cases' energies by 0.035 eV on average (1.3% of their mean size), and by at most 0.18. A finer k-mesh changed 24 cases' energies by 0.007 eV on average (0.2% of their mean size), and by at most 0.08.", "With two or more ligands on the atom, one search alone can miss a far lower form. ", "Molecules and crystals passed our check of the changes between like cases, against measured or tabulated enthalpies, which include the vibrations that these energies lack. r²SCAN+rVV10's mean errors, with their shares of the enthalpies' mean size, were 0.17 eV (5%) for 19 sublimations of halides, 0.10 eV (9%) for 13 gaseous dimers and adducts, 0.31 eV (33%) for 9 gas reactions that each exchange two to four F for Cl (half of it from InF₃ alone) and 0.33 eV (35%) for 4 reactions that form gaseous acetylacetonates. In the first two groups its values mostly lie above the enthalpies. On r²SCAN+rVV10's structures the four shares were 4, 8, 50 and 52% in HSE06-D3(BJ); 11, 10, 39 and 46% in rev-vdW-DF2; 43, 42, 41 and 53% in RPBE; 4, 5, 35 and 24% in ωB97M-V.", "Energies are electronic ones, extrapolated to no smearing, with no zero-point, thermal or entropy terms and no spin–orbit coupling. They hold for this slab and coverage, and the slab's size wasn't varied for this case.", "These are differences between minima. No barrier was calculated, nor any decomposition of the ligands, and each gas is the one written molecule, though some would condense or form larger ones."], "values": [{"quantity": "energy to take up the last ligand", "definition": "[the surface with 1 CH₃CN on its Sn atom] + CH₃CN → [the surface with 2 CH₃CN on its Sn atom]", "eV": {"r²SCAN+rVV10": -0.68, "HSE06-D3(BJ)": -0.56, "rev-vdW-DF2": -0.5, "RPBE": 0.26, "ωB97M-V": -0.66}, "agreement": "The 4 methods with dispersion agree on the sign, and span 0.18 eV, or 26% of r²SCAN+rVV10's value. RPBE, without dispersion, has the opposite sign to r²SCAN+rVV10."}, {"quantity": "energy for the atom to leave with its ligands", "definition": "[the surface with 2 CH₃CN on its Sn atom] → [the surface without its Sn atom and 4 F] + SnF₄(CH₃CN)₂", "eV": {"r²SCAN+rVV10": 4.84, "HSE06-D3(BJ)": 4.15, "rev-vdW-DF2": 3.75, "RPBE": 1.27, "ωB97M-V": 4.61}, "agreement": "The 4 methods with dispersion agree on the sign, and span 1.09 eV, or 23% of r²SCAN+rVV10's value. RPBE, without dispersion, has the same sign as r²SCAN+rVV10."}, {"quantity": "energy for the atom to leave as its plain halide", "definition": "[the starting surface] → [the surface without its Sn atom and 4 F] + SnF₄", "eV": {"r²SCAN+rVV10": 4.56, "HSE06-D3(BJ)": 4.04, "rev-vdW-DF2": 3.28, "RPBE": 1.47, "ωB97M-V": 4.3}, "agreement": "The 4 methods with dispersion agree on the sign, and span 1.28 eV, or 28% of r²SCAN+rVV10's value. RPBE, without dispersion, has the same sign as r²SCAN+rVV10."}, {"quantity": "energy of the whole removal from this site", "definition": "[the starting surface] + 2 CH₃CN → [the surface without its Sn atom and 4 F] + SnF₄(CH₃CN)₂", "eV": {"r²SCAN+rVV10": 3.11, "HSE06-D3(BJ)": 2.79, "rev-vdW-DF2": 2.11, "RPBE": 0.82, "ωB97M-V": 2.98}, "agreement": "The 4 methods with dispersion agree on the sign, and span 1.00 eV, or 32% of r²SCAN+rVV10's value. RPBE, without dispersion, has the same sign as r²SCAN+rVV10."}, {"quantity": "energy of the whole removal from the bulk crystal", "definition": "[one Sn atom's share of the bulk crystal] + 2 CH₃CN → SnF₄(CH₃CN)₂", "eV": {"r²SCAN+rVV10": 0.67, "HSE06-D3(BJ)": 0.49, "rev-vdW-DF2": 0.3, "RPBE": -0.35, "ωB97M-V": 0.65}, "agreement": "The 4 methods with dispersion agree on the sign, and span 0.37 eV, or 55% of r²SCAN+rVV10's value. RPBE, without dispersion, has the opposite sign to r²SCAN+rVV10."}], "notes": ["In the search for the surface with 2 CH₃CN on its Sn atom, the learned potential met a form 0.37 eV below its own lowest, in which a ligand was no longer bonded to the reacting atom, and which DFT didn't calculate. That form was passed over, so the state may be metastable."], "states": {"about": "All of these are r²SCAN+rVV10's, unless a key names another method. An atom's number is its place in the cell, and a bonded neighbour is any atom within about 1.3 times the sum of the covalent radii. A slab's gap and edges are those of the whole thin slab at its k-points, surface states and underside included, so they aren't the material's own. Where a molecule has no bound empty level, its LUMO is a state of its box. The dipole is the whole cell's, and is positive where its positive end is on top. Numbers differ from state to state. Positions are those of the reacting atom, its ligands and their bonded neighbours, or of the atoms around a vacancy, with the vacuum along +z.", "each": [{"state": "the starting surface", "formula": "Sn₃₀F₁₂₀", "bonded_neighbours_Å": {"Sn13": "F79 1.87, F80 1.89, F78 2.03, F83 2.03, F117 2.03, F92 2.03"}, "bonds_that_tie_it_to_the_surface_Å": {"Sn13": [2.03, 2.03, 2.03, 2.03]}, "bader_charges_e": {"Sn13": 2.87}, "gap_eV": {"r²SCAN+rVV10": 4.47, "HSE06-D3(BJ)": 5.94}, "band_edges_from_the_vacuum_eV": {"r²SCAN+rVV10": {"highest_filled": -11.32, "lowest_empty": -6.85}, "HSE06-D3(BJ)": {"highest_filled": -12.55, "lowest_empty": -6.61}}, "dipole_e_Å": 0.0, "positions_Å": "Sn13 6.42 0.00 15.54; F78 7.06 1.93 15.56; F79 6.42 0.00 17.41; F80 6.42 0.00 13.65; F83 8.35 -0.64 15.56; F92 5.78 -1.93 15.56; F117 4.49 0.64 15.56"}, {"state": "the surface with 1 CH₃CN on its Sn atom", "formula": "Sn₃₀C₂H₃NF₁₂₀", "other_starts_relaxed_by_dft_lie_higher_by_eV": [0.04, 0.05, 0.07], "bonded_neighbours_Å": {"Sn13": "F80 1.89, F78 2.07, F79 2.07, F117 2.08, F83 2.10, F92 2.16, N151 2.11"}, "bonds_that_tie_it_to_the_surface_Å": {"Sn13": [2.07, 2.07, 2.08, 2.1, 2.16]}, "ligands'_bonds_to_metal_atoms_Å": ["CH₃CN: N151–Sn13 2.11"], "rise_from_its_starting_place_Å": 0.05, "bader_charges_e": {"Sn13": 2.84, "N151": -1.41, "sum over the ligands": 0.2}, "gap_eV": {"r²SCAN+rVV10": 4.45, "HSE06-D3(BJ)": 5.91}, "dipole_e_Å": 1.27}, {"state": "the surface with 2 CH₃CN on its Sn atom", "formula": "Sn₃₀C₄H₆N₂F₁₂₀", "other_starts_relaxed_by_dft_lie_higher_by_eV": [0.07, 0.07, 0.08], "bonded_neighbours_Å": {"Sn13": "F80 1.90, F117 2.01, F79 2.06, F92 2.10, F78 2.11, N157 2.20, N151 2.20"}, "bonds_that_tie_it_to_the_surface_Å": {"Sn13": [2.01, 2.06, 2.1, 2.11]}, "ligands'_bonds_to_metal_atoms_Å": ["CH₃CN: N151–Sn13 2.20", "CH₃CN: N157–Sn13 2.20"], "rise_from_its_starting_place_Å": 0.25, "bader_charges_e": {"Sn13": 2.85, "N151": -1.41, "N157": -1.41, "sum over the ligands": 0.3}, "gap_eV": {"r²SCAN+rVV10": 4.36, "HSE06-D3(BJ)": 5.81}, "band_edges_from_the_vacuum_eV": {"r²SCAN+rVV10": {"highest_filled": -8.95, "lowest_empty": -4.6}, "HSE06-D3(BJ)": {"highest_filled": -10.15, "lowest_empty": -4.34}}, "dipole_e_Å": 2.09, "positions_Å": "Sn13 6.38 -0.02 15.79; F78 7.08 1.93 15.41; F79 8.29 -0.75 15.55; F80 6.31 -0.02 13.89; F92 5.88 -2.04 15.50; F117 4.65 1.01 15.83; N151 5.35 -0.77 17.59; C152 4.62 -1.18 18.37; C153 3.68 -1.70 19.32; H154 4.20 -1.92 20.25; H155 3.23 -2.60 18.91; H156 2.90 -0.95 19.48; N157 7.52 0.68 17.53; C158 8.27 1.09 18.29; C159 9.22 1.60 19.23; H160 9.74 0.77 19.70; H161 9.95 2.22 18.70; H162 8.70 2.21 19.97"}, {"state": "CH₃CN", "formula": "C₂H₃N", "bader_charges_e": {"N1": -1.26}}, {"state": "the surface without its Sn atom and 4 F", "formula": "Sn₂₉F₁₁₆", "other_starts_relaxed_by_dft_lie_higher_by_eV": [0.0, 0.07, 0.16], "bonded_neighbours_Å": {"F82": "Sn4 1.90", "F78": "Sn21 1.90", "F77": "Sn10 1.86", "F79": "Sn20 1.90", "Sn21": "F113 1.88, F78 1.90, F114 1.92, F123 2.08, F112 2.10, F143 2.13", "Sn15": "F92 1.86, F93 1.88, F102 2.00, F124 2.01, F91 2.04", "Sn10": "F77 1.86, F70 1.88, F67 2.00, F68 2.01, F69 2.04", "Sn20": "F105 1.89, F79 1.90, F111 2.02, F75 2.03, F99 2.04, F110 2.04"}, "gap_eV": {"r²SCAN+rVV10": 3.42, "HSE06-D3(BJ)": 4.88}, "dipole_e_Å": 0.05, "positions_Å": "Sn10 7.72 16.62 15.20; Sn15 5.11 9.08 15.18; Sn20 5.14 15.41 11.73; Sn21 2.71 14.12 15.61; F77 7.22 15.30 16.40; F78 4.50 13.52 15.63; F79 5.30 15.49 13.62; F82 8.34 12.18 15.63"}, {"state": "SnF₄(CH₃CN)₂", "formula": "SnC₄H₆N₂F₄", "bonded_neighbours_Å": {"Sn1": "F4 1.92, F5 1.92, F3 1.92, F2 1.92, N6 2.31, N12 2.31"}, "bader_charges_e": {"Sn1": 2.77, "F2": -0.73, "F3": -0.73, "F4": -0.74, "F5": -0.74, "N6": -1.33, "N12": -1.33}, "homo_lumo_gap_eV": {"r²SCAN+rVV10": 6.25, "HSE06-D3(BJ)": 7.81}, "positions_Å": "Sn1 8.28 8.26 8.04; F2 9.15 8.42 6.33; F3 7.94 8.71 9.87; F4 6.47 8.36 7.41; F5 8.56 6.38 8.28; N6 10.47 8.48 8.76; C7 11.52 8.21 9.13; C8 12.84 7.88 9.59; H9 13.14 6.92 9.16; H10 13.55 8.65 9.29; H11 12.84 7.80 10.68; N12 8.26 10.57 7.84; C13 7.91 11.63 7.62; C14 7.46 12.97 7.34; H15 6.78 13.30 8.12; H16 6.95 12.99 6.38; H17 8.32 13.65 7.31"}, {"state": "SnF₄", "formula": "SnF₄", "bonded_neighbours_Å": {"Sn1": "F5 1.88, F4 1.88, F2 1.88, F3 1.88"}, "bader_charges_e": {"Sn1": 2.72, "F5": -0.68}}]}, "run_times": ["r²SCAN+rVV10 relaxation in our DFT code, with the learned potential PET-MAD choosing the steps, 18 runs (145 to 162 atoms): 55 to 269 s each on 16 vCPUs (AMD EPYC, Intel Xeon).", "r²SCAN+rVV10 single point in our DFT code, with a search for lower electronic states, 18 runs (145 to 162 atoms): 74 to 207 s each on 16 vCPUs (AMD EPYC, AMD EPYC 9755, Intel Xeon, Intel Xeon 6975P-C).", "search for low forms with the learned potential PET-MAD and D3(BJ), 7 runs (145 to 162 atoms): 1,946 to 8,498 s each on 16 vCPUs (AMD EPYC, Intel Xeon).", "search for low forms with the learned potential PET-MAD and D3(BJ) (150 atoms): 3,029 s on 32 vCPUs (AMD EPYC).", "rev-vdW-DF2 single point in our DFT code, with a search for lower electronic states, 5 runs (145 to 162 atoms): 54 to 208 s each on 16 vCPUs (AMD EPYC, Intel Xeon).", "RPBE single point in our DFT code, with a search for lower electronic states, 5 runs (145 to 162 atoms): 41 to 208 s each on 16 vCPUs (AMD EPYC, Intel Xeon, Intel Xeon Platinum 8259CL).", "HSE06-D3(BJ) single point in our DFT code, with a search for lower electronic states, 2 runs (145 to 150 atoms): 19 to 20 s each on one H200.", "ωB97M-V single point in our DFT code, with a search for lower electronic states, 2 runs (145 to 150 atoms): 34 to 40 s each on one H200.", "HSE06-D3(BJ) single point in our DFT code, with a search for lower electronic states, 2 runs (156 to 162 atoms): 21 to 35 s each on one H100.", "ωB97M-V single point in our DFT code, with a search for lower electronic states, 2 runs (156 to 162 atoms): 52 to 53 s each on one H100.", "search for a molecule's low forms with the learned potential OrbMol-v2, 3 runs (5 to 17 atoms): 13 to 42 s each on 8 vCPUs (AMD EPYC, Intel Xeon).", "r²SCAN+rVV10 relaxation of a molecule in our DFT code, with the learned potential OrbMol-v2 choosing the steps, 3 runs (5 to 17 atoms): 15 to 80 s each on 16 vCPUs (AMD EPYC, Intel Xeon).", "r²SCAN+rVV10 single point of a molecule in our DFT code, with a search for lower electronic states, 2 runs (5 to 6 atoms): 35 to 62 s each on 8 vCPUs (AMD EPYC, Intel Xeon).", "rev-vdW-DF2 single point of a molecule in our DFT code, with a search for lower electronic states, 2 runs (5 to 6 atoms): 20 to 24 s each on 8 vCPUs (AMD EPYC).", "RPBE single point of a molecule in our DFT code, with a search for lower electronic states, 2 runs (5 to 6 atoms): 10 to 12 s each on 8 vCPUs (AMD EPYC).", "HSE06-D3(BJ) single point of a molecule in our DFT code, with a search for lower electronic states (6 atoms): 26 s on 8 vCPUs (AMD EPYC).", "a run of our DFT code that needed more memory (6 atoms): 226 s on 8 vCPUs (Intel Xeon).", "ωB97M-V single point of a molecule in our DFT code, with a search for lower electronic states, 2 runs (6 to 17 atoms): 77 to 447 s each on 16 vCPUs (AMD EPYC, Intel Xeon 6975P-C).", "r²SCAN+rVV10 single point of a molecule in our DFT code, with a search for lower electronic states (17 atoms): 78 s on 16 vCPUs (Intel Xeon 6975P-C).", "rev-vdW-DF2 single point of a molecule in our DFT code, with a search for lower electronic states (17 atoms): 63 s on 16 vCPUs (Intel Xeon).", "RPBE single point of a molecule in our DFT code, with a search for lower electronic states (17 atoms): 21 s on 16 vCPUs (AMD EPYC).", "HSE06-D3(BJ) single point of a molecule in our DFT code, with a search for lower electronic states (17 atoms): 59 s on 16 vCPUs (AMD EPYC).", "HSE06-D3(BJ) single point of a molecule in our DFT code, with a search for lower electronic states (5 atoms): 10 s on one H200.", "ωB97M-V single point of a molecule in our DFT code, with a search for lower electronic states (5 atoms): 13 s on one H200.", "HSE06-D3(BJ) single point in our DFT code, with a search for lower electronic states (145 atoms): 587 s on 16 vCPUs (Intel Xeon 6975P-C).", "ωB97M-V single point in our DFT code, with a search for lower electronic states (145 atoms): 1,337 s on 16 vCPUs (AMD EPYC).", "r²SCAN+rVV10 single point of the bulk crystal in our DFT code, with a search for lower electronic states (5 atoms): 7 s on 16 vCPUs (AMD EPYC).", "rev-vdW-DF2 single point of the bulk crystal in our DFT code, with a search for lower electronic states (5 atoms): 5 s on 16 vCPUs (AMD EPYC).", "RPBE single point of the bulk crystal in our DFT code, with a search for lower electronic states (5 atoms): 6 s on 16 vCPUs (AMD EPYC).", "HSE06-D3(BJ) single point of the bulk crystal in our DFT code, with a search for lower electronic states (5 atoms): 16 s on one H200.", "ωB97M-V single point of the bulk crystal in our DFT code, with a search for lower electronic states (5 atoms): 18 s on one H100."]}